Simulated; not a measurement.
{"formula": "Ca2MgAl2", "space_group": "Immm", "property": "plasma frequency and Fermi velocity", "method": {"name": "r²SCAN", "program": "The DFT code and BoltzTraP2 26.3.1", "known_error": "In our tests on 28 metals, its plasma frequencies missed the measured ones by 13% in the median and were mostly too high, most of all in the magnets Fe and FeSn, at 1.7 and 2.6 times the measured."}, "notes": ["BoltzTraP2 interpolated the bands from 1797 irreducible k-points. The sums over the Fermi surface are at 300 K, without spin–orbit coupling. The plasma frequency is Drude's, unscreened. All electrons are taken to have one mean free path λ, which isn't calculated. Correlations that make electrons heavier are left out."], "structure": {"cell": {"a": 4.724, "b": 5.867, "c": 9.638}, "sites": [["Ca", "4i", 0, 0, 0.3043], ["Mg", "2b", 0, 0.5, 0.5], ["Al", "4g", 0, 0.2656, 0]], "relaxed_in": "r²SCAN", "starting_structure": "a calculated one from the Alexandria database"}, "values": {"plasma_frequency_eV": 4.36, "rms_fermi_velocity_1e5_m_per_s": 6.09, "resistivity_times_mean_free_path_1e-16_ohm_m2": 17.0, "lowest_plasma_frequency_eV": 3.11, "highest_plasma_frequency_eV": 5.48, "resistivity_times_mean_free_path_along_best_axis_1e-16_ohm_m2": 11.6, "resistivity_times_mean_free_path_along_worst_axis_1e-16_ohm_m2": 29.5}, "ground_state": {"method": "r²SCAN", "program": "dft", "energy_above_hull_meV_per_atom": 73, "magnetic_order": "none"}, "notes_on_the_results": {"notes": ["The plasma frequency is 5.48 eV along b, 4.16 along a and 3.11 along c, with a root mean square of 4.36. On their own k-mesh, these sums have 0.52 states per eV and atom at the Fermi level.", "The resistivity times λ is 11.6 × 10⁻¹⁶ Ω m² along b, 17.7 along a and 29.5 along c, with a harmonic mean of 17.0."]}, "run_times": {"this_property": ["r²SCAN single point with band energies, 2 runs (5 atoms, 320 k-points): 12 s (bands at 102 k-points) and 15 s (bands at 258 k-points) on 4 vCPUs (AMD EPYC).", "r²SCAN single point with band energies, 5 runs (5 atoms, 320 k-points): from 6 s (bands at 320 k-points) to 24 s (bands at 1,797 k-points) on 16 vCPUs, summing to 55 s.", "BoltzTraP2, band interpolation and Boltzmann transport, 4 runs (5 atoms, 5 bands): from 5 s (258 irreducible k-points) to 24 s (1,797 irreducible k-points) on 4 vCPUs (AMD EPYC), summing to 44 s.", "Together these used 19 vCPU-minutes."]}}